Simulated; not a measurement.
{"formula": "CuZnP", "space_group": "P3m1", "property": "band gap", "method": {"name": "HSE06, without phonons or spin–orbit coupling", "program": "dft", "known_error": "In our tests HSE06 closed several narrow gaps, of up to 0.3 eV, and an optical one of 0.75 eV. A zero can also be false where the real crystal has a lower symmetry."}, "structure": {"cell": {"a": 3.914, "c": 6.999}, "sites": [["Cu", "1a", 0, 0, 0], ["Cu", "1b", "1/3", "2/3", 0.1583], ["Zn", "1a", 0, 0, 0.3583], ["Zn", "1c", "2/3", "1/3", 0.654], ["P", "1b", "1/3", "2/3", 0.4969], ["P", "1c", "2/3", "1/3", 0.9858]], "relaxed_in": "r²SCAN", "starting_structure": "a calculated one from the Alexandria database"}, "values": {"band_gap_eV": 0.0}, "ground_state": {"method": "r²SCAN", "program": "dft", "energy_above_hull_meV_per_atom": 66, "band_gap_eV": 0.0, "magnetic_order": "none"}, "run_times": {"this_property": ["HSE06 single point with band energies (6 atoms, 196 k-points, bands at 2 k-points): 37 s on 16 vCPUs (Intel Xeon)."]}}